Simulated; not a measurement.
{"formula": "CrFe2Pt9", "space_group": "P4/mmm", "property": "magnetic ground state among collinear orders", "method": {"name": "r²SCAN", "program": "dft", "known_error": "On metals of V to Ni other than oxides and halides in our tests, it told rightly whether a magnet has a net moment or is an antiferromagnet in 82 of 96, made strong magnets' net moments 14% too large on average, and gave moments to 13 of 22 that have no magnetic order. Its competing phases and elements may have used any of our builds. Put on one zero, their energies agreed within 0.13 meV per atom in nine of ten, but about one magnetic run in fifty ended in another state."}, "notes": ["The moments are spins alone, and a site's is that within a sphere whose radius is about 0.4 of its atom's shortest bond.", "The values with spin–orbit coupling rest on a further run, with no atom moved and the spins started along c. All the others leave it out.", "Plain r²SCAN's moments in the antiferromagnetic metals that we tested were about right where the measured ones are large, but 1 to 2 μB too high where those are about 2 μB or less. Plain r²SCAN also gives moments, small or large, to many metals that have no magnetic order."], "caution": "Some of these results are doubtful; see the notes after them.", "structure": {"cell": {"a": 3.899, "c": 11.62}, "sites": [["Cr", "1a", 0, 0, 0], ["Fe", "2g", 0, 0, 0.3331], ["Pt", "1c", 0.5, 0.5, 0], ["Pt", "2e", 0, 0.5, 0.5], ["Pt", "2h", 0.5, 0.5, 0.3345], ["Pt", "4i", 0, 0.5, 0.1694]], "relaxed_in": "r²SCAN", "starting_structure": "a calculated one from the Alexandria database"}, "values": {"magnetic_order": "antiferromagnetic", "kind_of_order_is_decided_in_this_method": true, "net_moment_μB_per_formula_unit": 0.0, "site_moments_μB": {"Cr": [3.28, -3.28], "Fe": [3.58, -3.58]}, "with_spin_orbit": {"sizes_of_spin_moments_μB": {"Cr": 3.27, "Fe": 3.56}}, "without_it_on_the_same_k_points": {"sizes_of_spin_moments_μB": {"Cr": 3.29, "Fe": 3.58}}, "list_of_orders": [{"order": "the ground state's order (spins opposed in none of the Cr–Fe pairs at 3.89 Å, all of the Cr–Cr pairs at 3.89 Å, all of the Fe–Fe pairs at 3.89 Å and none at 3.91 Å)", "energy_meV_per_magnetic_atom": -17.3}, {"order": "spins opposed in all of the Cr–Fe pairs at 3.89 Å, none of the Cr–Cr pairs at 3.89 Å, none of the Fe–Fe pairs at 3.89 Å and all at 3.91 Å", "energy_meV_per_magnetic_atom": -4.5}, {"order": "parallel spins", "energy_meV_per_magnetic_atom": 0}, {"order": "Cr opposed to Fe (spins opposed in all of the Cr–Fe pairs at 3.89 Å, none of the Cr–Cr pairs at 3.89 Å, none of the Fe–Fe pairs at 3.89 Å and none at 3.91 Å)", "energy_meV_per_magnetic_atom": 13.9}]}, "ground_state": {"method": "r²SCAN", "program": "dft", "energy_above_hull_meV_per_atom": 0}, "notes_on_the_results": {"notes": ["By their coarse meshes of k-points, the list's energies can be several meV off.", "Spins are parallel out to 3.88 Å, and opposed in all of the Cr–Cr pairs at 3.90 Å and in all of the Fe–Fe pairs at 3.90 Å. The spins form alternating (110) layers, 2.8 Å apart.", "This is the lowest state found from 14 collinear starts. The list's distances and energies, per Cr or Fe atom, are from rougher runs with fewer k-points, on the structure relaxed from parallel spins. With the two compared states relaxed and with the full k-points, this state lies 26 meV per Cr or Fe atom below parallel spins. The list leaves out further states, from +5.2 up."]}}